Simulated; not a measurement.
{"formula": "Zn0.875Ni0.125O", "space_group": "P6_3mc", "property": "random alloy", "of": {"alloy": "Zn1-xNixO", "x": 0.125}, "method": {"name": "r²SCAN on a special quasirandom cell of 64 atoms, at 0 K and without the entropy of mixing; the gap is HSE06's without spin–orbit coupling, from that cell's highest filled level to its lowest empty one", "program": "The DFT code, and icet 4.0 for the arrangement", "known_error": "In our tests on 44 magnetic insulators of 3d metals, HSE06 missed the measured gap, mostly an edge of absorption, by 0.7 eV on average, and was usually too wide."}, "notes": ["Those differ slightly, which adds to the error of any difference between the runs, and can by itself fail a check.", "The gap is that of one small arrangement, whose outermost levels may lie on a few atoms, so it can differ in a larger cell.", "The cell's spins were started in the antiferromagnetic order that was found for NiO. No other start was tried, so a lower state may exist, and a real alloy's spins may be disordered. The mixing energy is taken from each end member's own lowest state, which for ZnO has no moments.", "Without a U, r²SCAN's gap in a compound with moments on an open d shell can be several times too narrow, or missing.", "HSE06 can hold up the moments of an open d shell, and open a false gap in a compound that is really a metal, or make a real gap far too wide.", "r²SCAN can choose the wrong magnetic order for an end member, or give one to a crystal that really has none.", "The cell holds only 4 Ni atoms, so it is a rough stand-in for a random alloy.", "The distances are means over each shared site's 4 nearest atoms.", "Our list of phases has no other structure of this formula, so none was compared."], "structure": {"cell": {"a": 3.245, "c": 5.163}, "sites": [[{"Zn": 0.875, "Ni": 0.125}, "2b", "1/3", "2/3", 0], ["O", "2b", "1/3", "2/3", 0.3836]], "relaxed_in": "r²SCAN", "starting_structure": "one between the relaxed ZnO and NiO, both begun in the structure of ZnO, which is a measured one from the Crystallography Open Database"}, "values": {"band_gap_eV": 2.12, "mixing_energy_meV_per_atom": 39.2, "interaction_parameter_eV_per_shared_site": 0.718, "formation_energy_eV_per_atom": -1.531, "net_spin_moment_μB_per_atom": 0.0, "mean_sizes_of_spin_moments_in_atomic_spheres_μB": {"Ni": 1.59}, "density_g_per_cm3": 5.68, "volume_Å3_per_atom": 11.77, "volume_above_vegards_law_percent": 2.6, "mean_nearest_neighbour_distances_Å": {"Zn–O": 1.97, "Ni–O": 1.97}}, "ground_state": {"method": "r²SCAN", "program": "dft", "energy_above_hull_meV_per_atom": 47}, "notes_on_the_results": {"notes": ["NiO relaxes far from this structure, into space group Fm-3m, and the mixing energy and Vegard's law are taken from that form.", "Among measured and predicted phases the hull is of ZnO (P6_3mc) and another form of NiO (Fm-3m), and lies 8 meV per atom below those end members.", "The search for the arrangement kept half of the Ni atoms on the sites of each direction of spin, as a random alloy has them on average.", "The structure is the supercell's average, in ZnO's symmetry, and the atoms lie up to 0.13 Å from its sites. A learned potential took the relaxation's first steps, and DFT finished it.", "The formation energy is relative to ferromagnetic fcc Ni, hcp Zn and O₂ molecules."]}, "run_times": {"this_property": ["r²SCAN single point, 56 runs: from 4 s (4 atoms, 567 k-points, light settings) to 24 s (8 atoms, 240 k-points, spin-polarised, light settings) on 4 vCPUs, summing to 11 min.", "r²SCAN single point, 22 runs (spin-polarised): from 7 s (16 atoms, 288 k-points, light settings) to 13 min (64 atoms, 72 k-points) on 16 vCPUs, summing to 18 min.", "r²SCAN relaxation, 9 runs (4 atoms): from 5 s (245 k-points, 4 steps) to 22 s (490 k-points, spin-polarised, 4 steps) on 4 vCPUs, summing to 2.2 min.", "r²SCAN relaxation, 34 runs (spin-polarised): from 6 s (8 atoms, 128 k-points, 4 steps) to 3.2 min (64 atoms, 12 k-points, 3 steps) on 16 vCPUs, summing to 18 min.", "r²SCAN single point with band energies, 7 runs: from 4 s (4 atoms, 245 k-points, bands at 3 k-points) to 17 s (8 atoms, 600 k-points, bands at 90 k-points, spin-polarised) on 4 vCPUs, summing to 69 s.", "r²SCAN single point with band energies, 2 runs (64 atoms, 72 k-points, spin-polarised): 5.7 min (bands at 8 k-points) and 54 min (bands at 155 k-points) on 16 vCPUs (Intel Xeon).", "The learned potential PET-OMat, first guess at the structure, which DFT may not use (4 atoms): 11 s on 4 vCPUs (AMD EPYC).", "r²SCAN single point, 2 runs (4 atoms, 567 k-points, spin-polarised, light settings): 15 s to 1.7 min each on 4 vCPUs (AMD EPYC).", "The learned potential PET-OMat, relaxations of the shaken end members, with the choice of their supercell (64 atoms): 25 s on 4 vCPUs (Intel Xeon).", "icet and the learned potential PET-OMat, search for a special quasirandom structure, and its relaxation to start DFT from, 2 runs (64 atoms): 31 to 33 s each on 4 vCPUs.", "r²SCAN relaxation, unconverged (64 atoms, 12 k-points, spin-polarised, 6 steps): 7.9 min on 16 vCPUs (Intel Xeon).", "HSE06 single point (64 atoms, 8 k-points, spin-polarised): 2.8 min on 32 vCPUs (Intel Xeon).", "Together these used 30 vCPU-hours.", "Its runs, timed or not, include those on its pure end members."]}}